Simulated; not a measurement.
{"formula": "CoSn2", "space_group": "I4/mcm", "property": "electron–phonon coupling and superconductivity", "method": {"name": "An attempt at harmonic phonons and their coupling to the electrons by linear response in r²SCAN, without spin–orbit coupling, and then at the isotropic Eliashberg equations, with an assumed μ* of 0.13, the conventional value (arXiv:cond-mat/9604124), which we take at the phonons' root mean square energy", "program": "dft", "known_error": "In our tests on 39 superconductors it gave 0.3 to 5.5 times the measured transition temperature, and typically 1.3 times, on 20 its λ was typically 1.5 times the value inferred from experiment, and a few metals that hardly superconduct, or don't, got transitions of up to 12 K."}, "notes": ["The remaining notes are on the crystal's structure and ground state.", "A real form can lie above another if it is made at high pressure or temperature. DFT can also misrank two forms, as r²SCAN puts rutile above anatase, and hcp Co above bcc.", "r²SCAN puts the magnetic metals Cr, Fe and Co too low in energy beside many of their compounds, so one that has been made can seem unstable, most of all where that element is among its competing phases. r²SCAN puts grey tin, the reference for Sn, about 0.1 eV per atom too far below white tin, the metal (against the real difference in Mehl et al., arXiv:2010.07168). So a metal's formation energy can be about 0.1 eV too high for each Sn atom, as our fit to measured intermetallics also finds, with a wide scatter. That changes its energy above the hull only where elemental Sn is a competing phase.", "r²SCAN can give a metal moments that are too large, or that the real one lacks, and can choose the wrong order."], "caution": "Some of these results are doubtful; see the notes after them.", "structure": {"cell": {"a": 6.32, "c": 5.452}, "sites": [["Co", "4a", 0, 0, 0.25], ["Sn", "8h", 0.1671, 0.6671, 0]], "relaxed_in": "r²SCAN", "starting_structure": "a measured one from the Crystallography Open Database"}, "values": {"electron_phonon_coupling_lambda": null, "superconducting_temperature_K": null}, "ground_state": {"method": "r²SCAN", "program": "dft", "energy_above_hull_meV_per_atom": 112, "magnetic_order": "antiferromagnetic"}, "notes_on_the_results": {"notes": ["No value is given. The ground state has moments, which a run in PBEsol didn't keep, and this calculation is of the crystal without them.", "The run's numbers follow all the same. They may be far off.", "The DFT code relaxed the crystal again in r²SCAN, where its volume is 0.7% smaller. Linear response gave its harmonic phonons and their coupling to the electrons, on a mesh that stands for a supercell 16 Å wide. The electrons' smearing of 0.4 eV, with which the phonons were calculated, can hide a weak charge-density wave. For the sums over the Fermi surface, the phonons and their coupling were interpolated onto a much denser mesh.", "Coupling: λ = 0.24, with 0.44 states per eV per atom at r²SCAN's Fermi level. The phonons that couple have a logarithmic mean of 15.3 meV and a root mean square of 17.0 meV, so λ⟨ω²⟩ = 70 meV². That product goes inversely as the mass of the atoms that move, so it weighs light atoms most, and compares the strength of scattering only between crystals of like masses. The highest phonon is 28.0 meV.", "Phonons under 16.4 meV give half of λ. By wavevector, the 43% of the zone that couples most strongly gives half. The three lowest of the 18 branches give 16%. By the atoms that move, Co gives 0.10 and Sn gives 0.15.", "Transition: the isotropic Eliashberg equations give none down to 0.1 K with an assumed repulsion of μ* = 0.13, or even 0.10.", "The coupling makes the electrons 1 + λ = 1.24 times as heavy, and with that their heat capacity over the temperature is γ = 3.88 mJ/(mol K²) per formula unit. The bands alone give a plasma energy of E = 4.6 eV and a Fermi speed of v = 0.58 × 10⁶ m/s, in the mean over directions. With no isotropic transition, no gap, penetration depth or coherence length is given.", "With an eighth of the points on the mesh for the Fermi surface, λ comes out within 1%. The full mesh's density of states is within 3% of the converged one. The phonons' own mesh wasn't refined. The phonons were calculated directly at none of the wavevectors that would double the primitive cell, so an instability there could be missed.", "The remaining notes are on the crystal's structure and ground state.", "Another structure of this formula, one built by analogy with a form of IrSn₂, in space group Fm-3m, lies 55 meV per atom below the crystal."]}, "run_times": {"this_property": ["r²SCAN single point, 2 runs (6 atoms): 6 s (5×5×5 k-mesh) and 9 s (768 k-points) on 4 vCPUs (AMD EPYC).", "r²SCAN relaxation (6 atoms, 7×7×7 k-mesh, 4 steps): 13 s on 4 vCPUs (AMD EPYC).", "r²SCAN DFPT electron–phonon coupling with its ground state, Boltzmann resistivity and Eliashberg equations (6 atoms, 6×6×6 k-mesh, 3×3×3 q-mesh, 16×16×16 fine k- and q-mesh): 39 min on 60 vCPUs (Intel Xeon).", "Together these used 39 vCPU-hours."]}}